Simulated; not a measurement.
{"formula": "C5H7N3OS", "space_group": "P-1", "property": "orbital make-up of the electronic states", "method": {"name": "r²SCAN+rVV10, with Löwdin's projections of the states", "program": "our DFT code", "known_error": "In our tests on 61 crystals, our DFT code and VASP agreed within 0.05 eV on a centre and 1 point on a share nine times in ten, but another choice of orbitals often changes a share by 10 to 60% of itself, and typically moves a centre by 0.1 eV, or by 0.3 for an early metal's d and 0.7 for a metal's p."}, "notes": ["Our DFT code projects the states on free atoms' orbitals, made orthogonal by Löwdin's method, and our own script averages over energy, so counts and shares are approximate.", "A shell's centre is the mean energy of the middle 80% of its filled states, over all its element's atoms, and its marks are the means around their 10% and 90% points. Its count includes its share of the bonds, so a formally empty shell has one too.", "What a shell has below the lowest energy that is counted, as in the 2s bands of N, O and F, is left out, so its count can be short.", "Energies are from the valence-band top, and states are counted down to −12 eV. A shell may have gaps between its marks, so its centre is a mean and needn't be a level. Weight in a distant band can pull a mark far out, and the centre too.", "The shares of the highest filled and the lowest empty state are means over any states that are degenerate with them. Those within 0.3 eV can differ, since a flatter band nearby can outweigh that state.", "The rest of the states lies in shells that aren't named, such as most elements' outer s, or in no orbital, as between the atoms.", "The remaining notes are on the crystal's structure and ground state.", "In a crystal of molecules, the gap in r²SCAN+rVV10 was typically 35 to 45% narrower than by G₀W₀ in our tests."], "caution": "The crystal's structure or ground state is in some doubt; see the notes after the results.", "structure": {"cell": {"a": 5.108, "b": 7.947, "c": 8.671, "alpha": 98.43, "beta": 99.01, "gamma": 107.09}, "sites": [["C", "2i", 0.0119, 0.4543, 0.2733], ["C", "2i", 0.0961, 0.1886, 0.3764], ["C", "2i", 0.2223, 0.2514, 0.1346], ["C", "2i", 0.2895, 0.0768, 0.3553], ["C", "2i", 0.3215, 0.2761, 0.8905], ["H", "2i", 0.122, 0.8985, 0.6465], ["H", "2i", 0.0385, 0.5204, 0.8464], ["H", "2i", 0.1975, 0.94, 0.371], ["H", "2i", 0.1764, 0.5871, 0.6783], ["H", "2i", 0.1524, 0.2712, 0.4962], ["H", "2i", 0.3481, 0.6634, 0.3251], ["H", "2i", 0.4943, 0.1399, 0.4346], ["O", "2i", 0.2006, 0.6066, 0.3802], ["N", "2i", 0.1221, 0.3039, 0.2593], ["N", "2i", 0.2303, 0.3325, 0.0124], ["N", "2i", 0.3926, 0.2346, 0.7726], ["S", "2i", 0.3366, 0.0668, 0.1505]], "relaxed_in": "r²SCAN+rVV10", "starting_structure": "a measured one from the Crystallography Open Database"}, "values": {"filled_shells": {"C 2p": {"electrons_per_atom": 2.5, "centre_eV": -5.29, "lower_mark_eV": -9.1, "upper_mark_eV": -2.7}, "H 1s": {"electrons_per_atom": 0.6, "centre_eV": -5.32, "lower_mark_eV": -9.3, "upper_mark_eV": -1.8}, "O 2p": {"electrons_per_atom": 4.7, "centre_eV": -3.41, "lower_mark_eV": -7.9, "upper_mark_eV": -1.0}, "N 2p": {"electrons_per_atom": 3.5, "centre_eV": -3.59, "lower_mark_eV": -9.0, "upper_mark_eV": -0.3}, "S 3p": {"electrons_per_atom": 3.9, "centre_eV": -2.61, "lower_mark_eV": -6.8, "upper_mark_eV": -0.2}}, "shares_within_0.3_eV_of_the_valence_band_top_percent": {"N 2p": 55, "S 3p": 26, "H 1s": 7, "O 2p": 5, "C 2p": 5, "the rest": 2}, "shares_within_0.3_eV_of_the_conduction_band_bottom_percent": {"C 2p": 50, "N 2p": 30, "S 3p": 8, "H 1s": 3, "O 2p": 1, "the rest": 7}, "shares_of_the_highest_filled_state_percent": {"S 3p": 49, "N 2p": 28, "H 1s": 10, "O 2p": 6, "C 2p": 6, "the rest": 1}, "shares_of_the_lowest_empty_state_percent": {"C 2p": 52, "N 2p": 27, "S 3p": 10, "H 1s": 3, "O 2p": 1, "the rest": 7}}, "ground_state": {"method": "r²SCAN+rVV10", "program": "our DFT code", "energy_above_hull_meV_per_atom": 234, "magnetic_order": "none"}, "notes_on_the_results": {"notes": ["The remaining notes are on the crystal's structure and ground state.", "Its volume ends 8% smaller and its cell's a ends 8% shorter than in the measured structure from which it began. The calculation leaves out thermal and zero-point expansion."]}, "run_times": {"this_property": ["Our DFT code, r²SCAN+rVV10 single point with density of states (34 atoms, 72 k-points, 672-point k-mesh for the density of states): 92 s on 16 vCPUs (Intel Xeon)."]}}